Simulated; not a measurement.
{"formula": "Pr2Cu2O2TeSe", "space_group": "P4mm", "property": "band gap", "method": {"name": "HSE06, without phonons or spin–orbit coupling, but for the values that name the coupling", "program": "our DFT code", "known_error": "In our tests on 80 compounds of Cu or Ag, HSE06 missed the measured gap by 0.35 eV on average, and was usually too narrow."}, "notes": ["Real 4f levels can lie within the gap, and absorb light below it.", "The remaining notes are on the crystal's structure and ground state.", "Pr is calculated as trivalent, with its 4f electrons held in the core, so their moment and levels are left out. Its PAW file is pslibrary's, regenerated with an added f projector that was set by agreement with VASP.", "Pr's filled 4f level can really lie above the anions' bands, and narrow the gap greatly. Pr₂O₃'s measured optical gap is 3.9 eV (quoted by Boust et al., arXiv:2110.00400), while in our test HSE06 gave 5.3 with Pr's 4f shell frozen.", "The ground state's values with spin–orbit coupling are our DFT code's without it, plus the changes that VASP finds in r²SCAN, since our DFT code can't add it with our PAW files that hold 4f electrons in the core."], "caution": "The crystal's structure or ground state is in some doubt; see the notes after the results.", "structure": {"cell": {"a": 4.086, "c": 9.114}, "sites": [["Pr", "1a", 0, 0, 0], ["Pr", "1b", 0.5, 0.5, 0.263], ["Cu", "2c", 0.5, 0, 0.6596], ["O", "2c", 0.5, 0, 0.1323], ["Te", "1a", 0, 0, 0.473], ["Se", "1b", 0.5, 0.5, 0.8184]], "relaxed_in": "r²SCAN", "starting_structure": "a calculated one from the Open Quantum Materials Database"}, "values": {"band_gap_eV": 2.18, "gap_type": "direct", "valence_top_at": "Γ", "conduction_bottom_at": "Γ", "least_direct_gap_eV": 2.18, "band_gap_with_spin_orbit_eV": 2.04, "least_direct_gap_with_spin_orbit_eV": 2.04}, "ground_state": {"method": "r²SCAN", "program": "our DFT code", "energy_above_hull_meV_per_atom": 29, "band_gap_eV": 1.66, "band_gap_with_spin_orbit_eV": 1.53, "magnetic_order_without_4f_moments": "none"}, "notes_on_the_results": {"notes": ["The gap with spin–orbit coupling is HSE06's, less the 0.14 eV that the coupling takes from the gap in VASP's r²SCAN on this structure. That is only an estimate, and may be too wide, since VASP's band edges weren't searched for. The least direct gap with it is estimated in the same way. The coupling can't be added in our DFT code, since our PAW files with 4f electrons in the core are only scalar-relativistic.", "The remaining notes are on the crystal's structure and ground state.", "The ground state's band edges weren't searched for again with spin–orbit coupling, so its gap with that may be too wide."]}, "run_times": {"this_property": ["Our DFT code, HSE06 single point with band energies (8 atoms, 64 k-points, bands at 2 k-points): 34 s on 16 vCPUs (Intel Xeon)."]}}